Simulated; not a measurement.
{"formula": "Pb9TiO11", "space_group": "P4", "property": "Seebeck coefficient against doping and temperature", "of": {"carriers": "electrons"}, "method": {"name": "Boltzmann equation at a constant relaxation time, on r²SCAN's bands with spin–orbit coupling and without rVV10", "program": "The DFT code and BoltzTraP2 26.3.1", "known_error": "In our only tests with gaps over 1 eV in r²SCAN, on three oxides and TiCoSb, whose gaps reach 2.2 eV, it fell short of all 14 measured coefficients, typically by a third. Our checks add no k-points between the lines that a note describes, so a value can occasionally be off by several times what they show, above all where many bands cross near an edge, as in a supercell."}, "notes": ["Each mass is that of one parabolic band with as many electrons and the same conductivity or Seebeck coefficient.", "The values without an axis are for grains of all orientations side by side.", "While one sign of carrier conducts, the coefficient depends on how the relaxation time changes with energy, and not on its length. The second set of values has scattering in proportion to the density of states, which in doped crystals missed measurements by more, nearly always falling short, and sometimes had the wrong sign.", "Doping only moves the Fermi level in the static crystal's bands, which is crude at 10²¹ per cm³. Phonon drag and polarons are left out, and whether the crystal can be so doped or so heated isn't calculated.", "The remaining notes are on the crystal's structure and ground state.", "The gap in r²SCAN+rVV10 is typically 20 to 30% too narrow, by our tests.", "With spin–orbit coupling a gap in r²SCAN+rVV10 is usually too narrow, so it needn't be nearer the real one than the gap without."], "structure": {"cell": {"a": 8.959, "c": 4.741}, "sites": [["Pb", "1a", 0, 0, 0], ["Pb", "4d", 0.1017, 0.3027, 0.5137], ["Pb", "4d", 0.1969, 0.6032, 0.0178], ["Ti", "1b", 0.5, 0.5, 0.7783], ["O", "1b", 0.5, 0.5, 0.1445], ["O", "2c", 0, 0.5, 0.7655], ["O", "4d", 0.1035, 0.8015, 0.756], ["O", "4d", 0.3024, 0.4041, 0.7497]], "relaxed_in": "r²SCAN+rVV10", "starting_structure": "a calculated one from the Alexandria database"}, "values": {"net_doping_per_cm3": [1e+18, 1e+19, 1e+20, 1e+21], "seebeck_coefficient_microvolt_per_K": {"300 K": [-416, -226, -95, -28], "600 K": [-531, -336, -165, -58], "900 K": [-599, -402, -218, -85]}, "seebeck_coefficient_with_scattering_by_density_of_states_microvolt_per_K": {"300 K": [-360, -167, -45, 9], "600 K": [-451, -257, -98, 5], "900 K": [-514, -318, -141, -8]}, "seebeck_coefficient_by_axis_microvolt_per_K": {"a": {"300 K": [-416, -226, -95, -26], "600 K": [-531, -336, -165, -54], "900 K": [-598, -401, -216, -79]}, "c": {"300 K": [-414, -225, -95, -31], "600 K": [-531, -336, -166, -67], "900 K": [-602, -405, -222, -97]}}, "conductivity_over_relaxation_time_1e18_per_ohm_m_s": {"300 K": [0.053, 0.53, 5.1, 42], "600 K": [0.052, 0.51, 5.0, 40], "900 K": [0.049, 0.49, 4.8, 37]}, "conductivity_over_relaxation_time_by_axis_1e18_per_ohm_m_s": {"a": {"300 K": [0.055, 0.56, 5.4, 44], "600 K": [0.054, 0.54, 5.3, 41], "900 K": [0.051, 0.51, 5.0, 38]}, "c": {"300 K": [0.048, 0.48, 4.6, 39], "600 K": [0.046, 0.46, 4.5, 38], "900 K": [0.044, 0.44, 4.3, 36]}}, "undoped_seebeck_coefficient_microvolt_per_K": {"900 K": -829}, "undoped_seebeck_coefficient_with_scattering_by_density_of_states_microvolt_per_K": {"900 K": -1050}, "undoped_seebeck_coefficient_by_axis_microvolt_per_K": {"a": {"900 K": -928}, "c": {"900 K": -629}}, "undoped_conductivity_over_relaxation_time_1e18_per_ohm_m_s": {"900 K": 5.9e-05}, "undoped_conductivity_over_relaxation_time_by_axis_1e18_per_ohm_m_s": {"a": {"900 K": 5.9e-05}, "c": {"900 K": 5.9e-05}}, "undoped_carriers_of_each_sign_per_cm3": {"900 K": 1000000000000000.0}, "fermi_level_above_the_conduction_band_bottom_eV": {"300 K": [-0.06, 0.01, 0.13, 0.44], "600 K": [-0.18, -0.05, 0.1, 0.42], "900 K": [-0.33, -0.15, 0.06, 0.39]}, "conductivity_mass_in_electron_masses": {"300 K": [0.53, 0.53, 0.55, 0.67], "600 K": [0.55, 0.55, 0.56, 0.7], "900 K": [0.58, 0.58, 0.59, 0.75]}, "seebeck_mass_in_electron_masses": {"300 K": [0.55, 0.56, 0.73, 0.93], "600 K": [0.67, 0.68, 0.76, 0.99], "900 K": [0.75, 0.76, 0.8, 0.99]}, "highest_power_factor_over_relaxation_time_1e10_W_per_m_K2_s": {"300 K": 4.7, "600 K": 15, "900 K": 28}, "doping_at_that_power_factor_per_cm3": {"300 K": 1e+20, "600 K": 2e+20, "900 K": 5e+20}, "seebeck_coefficient_at_that_power_factor_microvolt_per_K": {"300 K": -81, "600 K": -113, "900 K": -119}, "with_a_coefficient_of_at_least_100_microvolt_per_K": {"highest_power_factor_over_relaxation_time_1e10_W_per_m_K2_s": {"300 K": 4.6}, "doping_at_that_power_factor_per_cm3": {"300 K": 9e+19}, "seebeck_coefficient_at_that_power_factor_microvolt_per_K": {"300 K": -102}}, "gap_of_these_bands_eV": 1.9}, "ground_state": {"method": "r²SCAN+rVV10", "program": "dft", "energy_above_hull_meV_per_atom": 64, "magnetic_order": "none"}, "notes_on_the_results": {"notes": ["The bands have a gap of 1.90 eV, against a gap of 2.02 eV without spin–orbit coupling.", "Within 0.3 eV of their bottom, the conduction bands have minima at M (one valley) and at M (one valley, 0.09 eV higher). Valleys with a barrier of under 15 meV between them count as one. Where two bands cross, the interpolation can make the crossing look like a valley.", "The sums count the calculated bands' states within 1.2 eV of the band edges, with BoltzTraP2's limit on the Fermi function's argument (fd._FD_XMAX) set to 60. For the second set, our script finds the mean squared velocity at each energy in bins of 0.005 meV, on up to eight randomly shifted k-meshes.", "BoltzTraP2 interpolated the bands from 317 k-points that symmetry leaves distinct, and misses further points near the edges by about 1 meV. The crystal's lattice planes lie up to 9.0 Å apart, so each k-point near a band edge was put on a line of 12 across the zone, at right angles to those planes. As a check, the sums were repeated with lines of half as many, with other random shifts. That changes the given tables of Seebeck coefficients and conductivities by 1% or less, with a coefficient's size taken as at least 86 μV/K and at most 500.", "The undoped values hang on the gap, and the coefficient above all on the assumption that electrons and holes have the same relaxation time. At 900 K they hold only for a perfect crystal, since a real one's defects can outnumber so few carriers. At 300 and 600 K so few carriers cross the gap that they aren't given.", "The highest power factor is sought among the dopings of 10¹⁷ to 10²¹ per cm³ that give the coefficient the carriers' own sign, and leave the Fermi level within 0.5 eV of the gap. At 300 K its coefficient is under 100 μV/K in size, so the carriers' own conduction of heat would leave a poor thermoelectric."]}, "run_times": {"this_property": ["r²SCAN single point, 2 runs (21 atoms): 12 s (24 k-points) and 40 s (108 k-points) on 4 vCPUs.", "r²SCAN single point with band energies (21 atoms, 24 k-points, bands at 42 k-points): 14 s on 16 vCPUs (Intel Xeon).", "r²SCAN single point with band energies, 3 runs (21 atoms, 24 k-points): from 18 s (bands at 22 k-points) to 27 s (bands at 13 k-points) on 4 vCPUs (Intel Xeon), summing to 70 s.", "r²SCAN+SOC single point with band energies, 3 runs (21 atoms, 24 k-points): from 28 s (bands at 21 k-points) to 1.7 min (bands at 86 k-points) on 16 vCPUs (AMD EPYC), summing to 2.8 min.", "r²SCAN+SOC single point with band energies, 2 runs (21 atoms, 24 k-points, bands at 112 k-points): 3.5 to 4.8 min each on 16 vCPUs (Intel Xeon).", "BoltzTraP2, band interpolation and Boltzmann transport, 2 runs (21 atoms, 24 bands): 23 s (317 irreducible k-points) and 23 s (170 irreducible k-points) on 4 vCPUs (AMD EPYC).", "BoltzTraP2, band interpolation and search for valleys (21 atoms, 24 bands, 99 irreducible k-points): 3 s on 4 vCPUs (AMD EPYC).", "Together these used 3.2 vCPU-hours."]}}